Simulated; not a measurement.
{"formula": "Fe2NbS3", "space_group": "P2_1/m", "property": "Bader charges", "method": {"name": "r²SCAN+rVV10, with Bader's analysis of the density", "program": "our DFT code", "known_error": "In our tests on over 100 crystals, our DFT code's and VASP's mean charges of an element differed by 0.01 e in the median, and by about 0.3 e at most, in perchlorates, where our DFT code's match a calculation with all the electrons."}, "notes": ["Sites are numbered by element in the order of the structure's list, and are given only where an element's atoms differ by 0.05 e or more.", "A Bader charge is not an oxidation state: in a salt it's usually smaller, and in an alloy it also counts how the atoms share the space.", "Our own script averages the atoms' charges, and gives any maximum of the density on a bond between two like atoms of a non-metal or metalloid to those atoms.", "Electrons between the atoms, as in an electride, count as an atom's unless the density has a maximum there.", "The remaining notes are on the crystal's structure and ground state.", "Without a U, r²SCAN+rVV10 can turn an insulating sulfide or selenide with moments into a metal, as r²SCAN did GaV₄S₈ in our tests, though most such metals had no gap in HSE06 either.", "r²SCAN+rVV10 can give a metal moments that are too large, or that the real one lacks, and can choose the wrong order.", "r²SCAN puts the magnetic metals Cr, Fe and Co too low in energy beside many of their compounds, so this crystal's energy above the hull may be too high."], "caution": "The crystal's structure or ground state is in some doubt; see the notes after the results.", "values": {"mean_charges_e": {"Fe": 0.62, "Nb": 1.54, "S": -0.93}, "charges_of_unlike_sites_e": {"S1": -0.88, "S2": -0.97, "S3": -0.93}, "mean_basin_volumes_Å3": {"Fe": 11.5, "Nb": 13.1, "S": 24.6}}, "structure": {"cell": {"a": 6.893, "b": 3.415, "c": 9.469, "beta": 99.58}, "sites": [["Fe", "2e", 0.0556, 0.25, 0.4281], ["Fe", "2e", 0.5965, 0.25, 0.085], ["Nb", "2e", 0.2574, 0.25, 0.7092], ["S", "2e", 0.5902, 0.25, 0.8369], ["S", "2e", 0.7177, 0.25, 0.4899], ["S", "2e", 0.9278, 0.25, 0.1793]], "relaxed_in": "r²SCAN+rVV10", "starting_structure": "a guess, made by putting other elements into a known structure and scaling its cell"}, "ground_state": {"method": "r²SCAN+rVV10", "program": "our DFT code", "energy_above_hull_meV_per_atom": 154, "magnetic_order": "ferrimagnetic", "kind_of_order_is_decided_in_this_method": false}, "notes_on_the_results": {"notes": ["The remaining notes are on the crystal's structure and ground state.", "The magnetic order is undecided, since the lowest states are too close to rank with confidence."]}, "run_times": {"this_property": ["Our DFT code, r²SCAN+rVV10 single point with Bader charges (12 atoms, 432 k-points, spin-polarised): 54 s on 16 vCPUs (AMD EPYC)."]}}